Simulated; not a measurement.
{"formula": "CuZnIn2", "space_group": "Amm2", "property": "Bader charges", "method": {"name": "r²SCAN, with Bader's analysis of the density", "program": "our DFT code", "known_error": "In our tests on over 100 crystals, our DFT code's and VASP's mean charges of an element differed by 0.01 e in the median, and by about 0.3 e at most, in perchlorates, where our DFT code's match a calculation with all the electrons."}, "notes": ["A Bader charge is not an oxidation state: in a salt it's usually smaller, and in an alloy it also counts how the atoms share the space.", "Our own script averages the atoms' charges, and gives any maximum of the density on a bond between two like atoms of a non-metal or metalloid to those atoms.", "Electrons between the atoms, as in an electride, count as an atom's unless the density has a maximum there."], "structure": {"cell": {"a": 4.148, "b": 3.736, "c": 9.734}, "sites": [["Cu", "2a", 0, 0, 0], ["Zn", "2b", 0.5, 0, 0.144], ["In", "2a", 0, 0, 0.7224], ["In", "2b", 0.5, 0, 0.4251]], "relaxed_in": "r²SCAN", "starting_structure": "a calculated one from the Alexandria database"}, "values": {"mean_charges_e": {"Cu": -0.36, "Zn": -0.17, "In": 0.26}, "mean_basin_volumes_Å3": {"Cu": 16.1, "Zn": 16.2, "In": 21.6}}, "ground_state": {"method": "r²SCAN", "program": "our DFT code", "energy_above_hull_meV_per_atom": 99, "magnetic_order": "none"}, "notes_on_the_results": {"notes": ["The remaining notes are on the crystal's structure and ground state.", "The crystal's relaxation began in space group Pm with 4 atoms in the primitive cell, and ended within 0.03 Å of the higher symmetry of space group Amm2."]}, "run_times": {"this_property": ["Our DFT code, r²SCAN single point with Bader charges (4 atoms, 2,926 k-points): 21 s on 16 vCPUs (AMD EPYC)."]}}